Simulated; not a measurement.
{"formula": "GeBr2F10", "space_group": "P2_1/c", "property": "orbital make-up of the electronic states", "method": {"name": "r²SCAN+rVV10, with Löwdin's projections of the states", "program": "our DFT code", "known_error": "In our tests on 61 crystals, our DFT code and VASP agreed within 0.05 eV on a centre and 1 point on a share nine times in ten, but another choice of orbitals often changes a share by 10 to 60% of itself, and typically moves a centre by 0.1 eV, or by 0.3 for an early metal's d and 0.7 for a metal's p."}, "notes": ["Our DFT code projects the states on free atoms' orbitals, made orthogonal by Löwdin's method, and our own script averages over energy, so counts and shares are approximate.", "A shell's centre is the mean energy of the middle 80% of its filled states, over all its element's atoms, and its marks are the means around their 10% and 90% points. Its count includes its share of the bonds, so a formally empty shell has one too.", "What a shell has below the lowest energy that is counted, as in the 2s bands of N, O and F, is left out, so its count can be short.", "Energies are from the valence-band top, and states are counted down to −12 eV, or −17 for Ge 4s. A shell may have gaps between its marks, so its centre is a mean and needn't be a level. Weight in a distant band can pull a mark far out, and the centre too.", "The shares of the highest filled and the lowest empty state are means over any states that are degenerate with them. Those within 0.3 eV can differ, since a flatter band nearby can outweigh that state.", "The rest of the states lies in shells that aren't named, such as most elements' outer s, or in no orbital, as between the atoms.", "These states are calculated without spin–orbit coupling, which would split Br 4p.", "The remaining notes are on the crystal's structure and ground state.", "The gap of a halide in r²SCAN+rVV10 is typically 25 to 35% too narrow, by our tests."], "values": {"filled_shells": {"Ge 4s": {"electrons_per_atom": 0.5, "centre_eV": -7.57, "lower_mark_eV": -8.0, "upper_mark_eV": -5.9}, "Ge 4p": {"electrons_per_atom": 0.7, "centre_eV": -4.63, "lower_mark_eV": -6.0, "upper_mark_eV": -3.3}, "Br 4p": {"electrons_per_atom": 3.3, "centre_eV": -3.76, "lower_mark_eV": -7.1, "upper_mark_eV": -0.1}, "F 2p": {"electrons_per_atom": 5.4, "centre_eV": -3.12, "lower_mark_eV": -6.1, "upper_mark_eV": -1.4}}, "shares_within_0.3_eV_of_the_valence_band_top_percent": {"Br 4p": 60, "F 2p": 39, "the rest": 1}, "shares_within_0.3_eV_of_the_conduction_band_bottom_percent": {"Br 4p": 58, "F 2p": 31, "Ge 4s": 3, "Ge 4p": 1, "the rest": 7}, "shares_of_the_highest_filled_state_percent": {"Br 4p": 58, "F 2p": 41, "the rest": 1}, "shares_of_the_lowest_empty_state_percent": {"Br 4p": 58, "F 2p": 31, "Ge 4s": 4, "the rest": 8}}, "structure": {"cell": {"a": 5.045, "b": 12.551, "c": 6.46, "beta": 115.41}, "sites": [["Ge", "2a", 0, 0, 0], ["Br", "4e", 0.317, 0.1374, 0.6628], ["F", "4e", 0.0104, 0.1823, 0.4226], ["F", "4e", -0.0093, 0.0403, 0.7229], ["F", "4e", 0.2873, 0.5979, 0.5358], ["F", "4e", 0.2692, 0.0951, 0.1425], ["F", "4e", 0.4469, 0.7141, 0.9101]], "relaxed_in": "r²SCAN+rVV10", "starting_structure": "a calculated one from the Materials Project"}, "ground_state": {"method": "r²SCAN+rVV10", "program": "our DFT code", "energy_above_hull_meV_per_atom": 0, "magnetic_order": "none"}, "run_times": {"this_property": ["Our DFT code, r²SCAN+rVV10 single point with density of states (26 atoms, 90 k-points, 600-point k-mesh for the density of states): 62 s on 16 vCPUs (AMD EPYC)."]}}